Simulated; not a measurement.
{"formula": "Nb12RhSn3", "space_group": "Pmmm", "property": "relaxed structure and formation energy", "method": {"name": "r²SCAN", "program": "dft", "known_error": "On alloys and other crystals with few anions or none in our tests, it missed measured formation enthalpies by 0.05 eV per atom and volumes by 1.5% on average. Its competing phases and elements may have used any of our builds. Put on one zero, their energies agreed within 0.13 meV per atom in nine of ten, but about one magnetic run in fifty ended in another state."}, "notes": ["A learned potential took the relaxation's first steps, and DFT finished it. No distortion of lower symmetry was looked for, except any that an order of spins or orbitals brings, so the crystal may be unstable against one.", "The values with spin–orbit coupling rest on a further run, with no atom moved. All the others leave it out.", "The hull is built from a list of measured and predicted phases of these elements, in the same method. Most of those were relaxed by a learned potential and then loosely by DFT, which in a few left the potential's cell as it was.", "In our tests the cohesive energies of 22 transition metals missed by 0.4 eV per atom on average, and a compound carries its elements' errors in proportion.", "The states at the Fermi level are averaged over about 0.1 eV.", "A label such as Nb1 counts that element's sites, in the structure's order.", "The formation energy is relative to bcc Nb, fcc Rh and grey Sn.", "Our list of phases has no other structure of this formula, so none was compared.", "r²SCAN puts grey tin, the reference for Sn, about 0.1 eV per atom too far below white tin, the metal (against the real difference in Mehl et al., arXiv:2010.07168). So a metal's formation energy can be about 0.1 eV too high for each Sn atom, as our fit to measured intermetallics also finds, with a wide scatter. That changes its energy above the hull only where elemental Sn is a competing phase."], "structure": {"cell": {"a": 5.24, "b": 5.259, "c": 10.581}, "sites": [["Nb", "2m", 0, 0.2565, 0], ["Nb", "2n", 0, 0.2425, 0.5], ["Nb", "2s", 0.5, 0, 0.116], ["Nb", "2s", 0.5, 0, 0.3699], ["Nb", "4x", 0.2533, 0.5, 0.2434], ["Rh", "1f", 0.5, 0.5, 0], ["Sn", "1h", 0.5, 0.5, 0.5], ["Sn", "2q", 0, 0, 0.2505]], "relaxed_in": "r²SCAN", "before_relaxation": {"source": "a calculated one from the Alexandria database", "space_group": "Pmmm", "cell": {"a": 5.279, "b": 5.287, "c": 10.619}, "sites": [["Nb", "2m", 0, 0.2564, 0], ["Nb", "2n", 0, 0.2457, 0.5], ["Nb", "2s", 0.5, 0, 0.118], ["Nb", "2s", 0.5, 0, 0.3702], ["Nb", "4x", 0.2529, 0.5, 0.2431], ["Rh", "1f", 0.5, 0.5, 0], ["Sn", "1h", 0.5, 0.5, 0.5], ["Sn", "2q", 0, 0, 0.2514]]}}, "values": {"formation_energy_eV_per_atom": -0.236, "energy_above_hull_meV_per_atom": 12, "cohesive_energy_eV_per_atom": 6.01, "band_gap_eV": 0.0, "states_at_fermi_level_per_eV_per_atom": 0.86, "unenhanced_sommerfeld_coefficient_mJ_per_K2_per_mol_of_atoms": 2.02, "density_g_per_cm3": 8.96, "volume_Å3_per_atom": 18.22, "magnetic_order": "none", "formation_energy_with_spin_orbit_eV_per_atom": -0.237, "band_gap_with_spin_orbit_eV": 0.0, "states_at_fermi_level_with_spin_orbit_per_eV_per_atom": 0.85, "dimensions_of_bonding": 3, "is_polar": false, "nearest_neighbours_Å": {"Nb–Nb": 2.45, "Nb–Rh": 2.88, "Nb–Sn": 2.91}, "neighbours": {"Nb1 and Nb3": "10 Nb (2 at 2.45 to 2.70 and 8 at 3.17 to 3.23 Å), 2 Rh at 2.90 to 2.92 Å and 2 Sn at 2.97 to 2.98 Å", "Nb2 and Nb4": "10 Nb (2 at 2.55 to 2.75 and 8 at 3.22 to 3.31 Å) and 4 Sn at 2.91 to 2.97 Å", "Nb5": "10 Nb (2 at 2.59 to 2.65 and 8 at 3.17 to 3.31 Å), 1 Rh at 2.88 Å and 3 Sn (2 at 2.95 and 1 at 3.01 Å)", "Rh": "12 Nb (4 at 2.88, 4 at 2.90 and 4 at 2.92 Å) [distorted icosahedron]", "Sn1": "12 Nb (4 at 2.95, 4 at 2.97 and 4 at 3.01 Å) [icosahedron]", "Sn2": "12 Nb at 2.91 to 2.98 Å [icosahedron]"}, "lowest_mixture_of_other_formulas": [{"formula": "Nb3Sn", "space_group": "Pm-3n", "share_of_atoms": 0.75, "formation_energy_eV_per_atom": -0.226, "structure_is_from": "the Materials Project"}, {"formula": "Nb3Rh", "space_group": "Pm-3n", "share_of_atoms": 0.25, "formation_energy_eV_per_atom": -0.315, "structure_is_from": "the Materials Project"}], "energy_above_that_mixture_meV_per_atom": 12}, "notes_on_the_results": {"notes": ["The relaxed crystal is itself among the listed phases, one from Alexandria.", "No lower state came from starting with parallel or opposed spins."]}, "run_times": {"relaxation_and_ground_state": ["The learned potential PET-MAD, first guess at the structure, which DFT may not use (16 atoms): 14 s on 4 vCPUs (AMD EPYC).", "r²SCAN single point, 2 runs (16 atoms): 17 s (144 k-points, light settings) and 23 s (36 k-points, spin-polarised) on 4 vCPUs (AMD EPYC).", "r²SCAN single point, 22 runs (16 atoms): from 10 s to 40 s (both of those: 144 k-points, spin-polarised, light settings) on 16 vCPUs, summing to 5.7 min.", "r²SCAN relaxation (16 atoms, 144 k-points, 6 steps): 17 s on 16 vCPUs (AMD EPYC).", "r²SCAN single point with band energies (16 atoms, 168 k-points, bands at 162 k-points): 20 s on 16 vCPUs (AMD EPYC).", "r²SCAN single point with density of states (16 atoms, 64 k-points, 512-point k-mesh for the density of states): 18 s on 16 vCPUs (AMD EPYC).", "r²SCAN+SOC single point with density of states (16 atoms, 64 k-points, 512-point k-mesh for the density of states): 51 s on 16 vCPUs (AMD EPYC).", "Together these used 2.1 vCPU-hours."]}}